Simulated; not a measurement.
{"formula": "SrMgAuSn2", "space_group": "I-4m2", "property": "Mössbauer parameters", "of": {"nucleus": "119Sn"}, "method": {"name": "r²SCAN", "program": "dft", "known_error": "In our tests its isomer shifts missed 27 measured ones by 0.12 mm/s on average, and its splittings were typically a quarter off, and too large for tin(II)."}, "notes": ["The parameters are for atoms at rest. Velocities are for the γ ray of 23.87 keV. The splitting has the sign of eQVzz, for the excited level's tabulated quadrupole moment Q of −132 mb (Stone, IAEA, INDC(NDS)-0833, 2021).", "The isomer shift is against CaSnO₃ or SnO₂, from the density at the nucleus by a straight line that is fitted to the measured shifts of 27 sites. How well it ranks similar crystals hasn't been tested.", "Spin–orbit coupling is left out, which can move the gradients at and beside Au and Sn. In our tests it moved some heavy elements' by next to nothing, and Bi's in Bi₂Se₃ by over half."], "values": {"sites": {"Sn": {"isomer_shift_mm_per_s": 1.91, "quadrupole_splitting_mm_per_s": 1.21, "Vzz_1e21_V_per_m2": -14.3, "asymmetry": 0.34, "Vzz_axis": "at right angles to c"}}}, "structure": {"cell": {"a": 4.61, "c": 12.251}, "sites": [["Sr", "2a", 0, 0, 0], ["Mg", "2c", 0, 0.5, 0.25], ["Au", "2d", 0, 0.5, 0.75], ["Sn", "4e", 0, 0, 0.3841]], "relaxed_in": "r²SCAN", "starting_structure": "a calculated one from the Alexandria database"}, "ground_state": {"method": "r²SCAN", "program": "dft", "energy_above_hull_meV_per_atom": 48, "magnetic_order": "none"}, "notes_on_the_results": {"notes": ["By Löwdin's projections, Sn's valence shell holds 1.47 s and 3.37 p electrons, of which the p orbital along the axis of Vzz holds 1.29 electrons, and the two across it 1.04 each on average. These counts move charge from anions to cations, so they compare only between sites with like neighbours, and to about 0.03 electron. In our tests such counts followed large changes of a gradient, but not always those of about 10%. In a few test crystals an s electron was worth about +3.6 mm/s of shift, and a p electron −0.4."]}, "run_times": {"this_property": ["r²SCAN single point with electric field gradients, 2 runs (5 atoms): 22 s (1,600 k-points) and 36 s (3,087 k-points) on 4 vCPUs (AMD EPYC).", "r²SCAN single point (5 atoms, 800 k-points): 17 s on 4 vCPUs (AMD EPYC).", "Together these used 5.0 vCPU-minutes."]}}